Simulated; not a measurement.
{"formula": "HfSi", "space_group": "Pnma", "property": "core-level binding energy in X-ray photoemission", "of": {"line": "Si 2p3/2"}, "method": {"name": "HSE06 without the valence electrons' spin–orbit coupling, with a core electron lifted to the Fermi level on one atom in a supercell of 32 atoms, and the valence electrons relaxed (ΔSCF)", "program": "dft", "known_error": "In our tests without moments, this calculation in HSE06 missed 25 measured lines of B to Ti by 0.45 eV on average, mostly on the low side."}, "notes": ["The energies are the calculation's own, with no measured line to set their scale. In the supercell, the DFT code's search for a lower state of the electrons was off. Satellites, vibrations and surfaces are left out."], "caution": "The crystal's structure or ground state is in some doubt; see the notes after the results.", "structure": {"cell": {"a": 6.868, "b": 3.772, "c": 5.226}, "sites": [["Hf", "4c", 0.1755, 0.25, 0.1257], ["Si", "4c", 0.043, 0.25, 0.6392]], "relaxed_in": "r²SCAN", "starting_structure": "a measured one from the Crystallography Open Database"}, "values": {"binding_energy_from_the_fermi_level_eV": 99.23, "counted_from": "the Fermi level"}, "ground_state": {"method": "r²SCAN", "program": "dft", "energy_above_hull_meV_per_atom": 0, "magnetic_order": "none"}, "notes_on_the_results": {"notes": ["The same calculation in plain r²SCAN gives 100.84 eV. Part of that difference is the core's own, and alike in all of the element's crystals.", "The energies include −0.06 eV, by which a finer search of the k-points moves their zero in the ground state's own functional.", "The remaining notes are on the crystal's structure and ground state.", "Learned potentials relaxed some other structures of this formula and put them higher, and DFT didn't calculate them, so one may still be lower."]}, "run_times": {"this_property": ["HSE06 single point (8 atoms, 180 k-points): 1.7 min on 16 vCPUs (AMD EPYC).", "HSE06 ΔSCF core-level binding energy from a ground state and a spin-polarised core-hole run (32 atoms, 45 k-points): 26 min on 32 vCPUs (AMD EPYC).", "r²SCAN single point (8 atoms, 180 k-points): 11 s on 4 vCPUs (AMD EPYC).", "r²SCAN ΔSCF core-level binding energy from a ground state and a spin-polarised core-hole run (32 atoms, 45 k-points): 2.0 min on 16 vCPUs (AMD EPYC).", "Together these used 15 vCPU-hours."]}}